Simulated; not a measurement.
{"formula": "Ti0.25V0.75Au4", "space_group": "I4/m", "property": "random alloy", "of": {"alloy": "Ti1-xVxAu4", "x": 0.75}, "method": {"name": "r²SCAN on a special quasirandom cell of 80 atoms, at 0 K and without the entropy of mixing", "program": "The DFT code, and icet 4.0 for the arrangement", "known_error": "We have no test on such alloys, and in our tests on eight alloys of two metals, the mixing energy missed the measured or fitted one by 17 meV per atom on average, and by 48 in Cu–Au."}, "notes": ["In our tests on small cells of metals, the k-points left errors of up to 4 meV per atom in the mixing energy. That couldn't be checked here, and the error may be larger.", "In our tests two codes' mixing energies differed by up to 1.3 meV per atom, which here would be 0.03 eV in the interaction parameter.", "In our tests on metals, r²SCAN made strong magnets' moments 14% too large on average, and gave moments to many that have no magnetic order, which can also shift a mixing energy.", "The cell holds only 4 Ti atoms, so it is a rough stand-in for a random alloy.", "The distances are means over each shared site's 12 nearest atoms.", "The formation energy is relative to ω-Ti (lower in r²SCAN than its usual form), bcc V and fcc Au.", "Our list of phases has no other structure of this formula, so none was compared."], "values": {"mixing_energy_meV_per_atom": 1.3, "interaction_parameter_eV_per_shared_site": 0.034, "formation_energy_eV_per_atom": -0.143, "net_spin_moment_μB_per_atom": null, "mean_sizes_of_spin_moments_in_atomic_spheres_μB": {"Ti": 0.18, "V": 2.32}, "density_g_per_cm3": 16.38, "volume_Å3_per_atom": 16.99, "volume_above_vegards_law_percent": -0.1, "mean_nearest_neighbour_distances_Å": {"Ti–Au": 2.87, "V–Au": 2.87}}, "structure": {"cell": {"a": 6.517, "c": 4}, "sites": [[{"Ti": 0.25, "V": 0.75}, "2a", 0, 0, 0], ["Au", "8h", 0.2055, 0.3965, 0]], "relaxed_in": "r²SCAN", "starting_structure": "one between the relaxed TiAu4 and VAu4, both begun in the structure of TiAu4, which is a calculated one from the Materials Project"}, "ground_state": {"method": "r²SCAN", "program": "dft", "energy_above_hull_meV_per_atom": 14}, "notes_on_the_results": {"notes": ["Among measured and predicted phases the hull is of VAu3 (P4/mmm), TiAu4 (I4/m) and Au, and lies 13 meV per atom below the end members in this structure, from which the mixing energy is taken.", "The cell's spins were started in the antiferromagnetic order that was found for VAu4. No other start was tried, so a lower state may exist, and a real alloy's spins may be disordered. The mixing energy is taken from each end member's own lowest state, which for TiAu4 is antiferromagnetic.", "The cell's net moment of 0.06 μB per atom doesn't count as a value, since it depends on how this one arrangement shares the atoms between the two directions of spin.", "The structure is the supercell's average, in TiAu4's symmetry, and the atoms lie up to 0.03 Å from its sites. A learned potential took the relaxation's first steps, and DFT finished it."]}, "run_times": {"this_property": ["r²SCAN single point, 16 runs: from 8 s (5 atoms, 96 k-points, spin-polarised) to 45 s (10 atoms, 250 k-points, spin-polarised, light settings) on 4 vCPUs, summing to 5.2 min.", "r²SCAN single point, 12 runs (spin-polarised): from 12 s (10 atoms, 324 k-points, light settings) to 2.2 min (10 atoms, 640 k-points) on 16 vCPUs (AMD EPYC), summing to 6.5 min.", "r²SCAN single point (80 atoms, 80 k-points, spin-polarised): 16 min on 32 vCPUs (AMD EPYC).", "r²SCAN relaxation, 7 runs (spin-polarised): from 9 s (5 atoms, 500 k-points, 5 steps) to 32 s (10 atoms, 280 k-points, 5 steps) on 16 vCPUs, summing to 2.1 min.", "r²SCAN relaxation (80 atoms, 36 k-points, spin-polarised, 4 steps): 14 min on 32 vCPUs (AMD EPYC).", "r²SCAN single point with band energies, 2 runs (10 atoms, spin-polarised): 19 s (648 k-points, bands at 189 k-points) and 48 s (640 k-points, bands at 347 k-points) on 16 vCPUs (AMD EPYC).", "r²SCAN single point with density of states (10 atoms, 128 k-points, 1,024-point k-mesh for the density of states, spin-polarised): 14 s on 16 vCPUs (AMD EPYC).", "r²SCAN+SOC single point with density of states (10 atoms, 128 k-points, 1,024-point k-mesh for the density of states): 2.8 min on 16 vCPUs (AMD EPYC).", "The learned potential PET-OMat, first guess at the structure, which DFT may not use (5 atoms): 8 s on 4 vCPUs (Intel Xeon).", "The learned potential PET-OMat, relaxations of the shaken end members, with the choice of their supercell (80 atoms): 33 s on 4 vCPUs (AMD EPYC).", "icet and the learned potential PET-OMat, search for a special quasirandom structure, and its relaxation to start DFT from (80 atoms): 21 s on 4 vCPUs (AMD EPYC).", "Together these used 20 vCPU-hours.", "Of these, the runs added for a random alloy's supercell (methods run: r²SCAN, a learned potential) used 19 vCPU-hours.", "A calculation may also rest on runs that weren't added for it.", "Its runs, timed or not, include those on its pure end members."]}}